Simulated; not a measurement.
{"formula": "HoPd2Sn", "space_group": "Fm-3m", "property": "orbital make-up of the electronic states", "method": {"name": "r²SCAN, with Löwdin's projections of the states", "program": "our DFT code", "known_error": "In our tests on 61 crystals, our DFT code and VASP agreed within 0.05 eV on a centre and 1 point on a share nine times in ten, but another choice of orbitals often changes a share by 10 to 60% of itself, and typically moves a centre by 0.1 eV, or by 0.3 for an early metal's d and 0.7 for a metal's p."}, "notes": ["Our DFT code projects the states on free atoms' orbitals, made orthogonal by Löwdin's method, and our own script averages over energy, so counts and shares are approximate.", "A shell's centre is the mean energy of the middle 80% of its filled states, over all its element's atoms, and its marks are the means around their 10% and 90% points. Its count includes its share of the bonds, so a formally empty shell has one too.", "Energies are from the Fermi level, and states are counted down to −12 eV, or −17 for Ho 5d, Sn 5s and Sn 5p. A shell may have gaps between its marks, so its centre is a mean and needn't be a level. Weight in a distant band can pull a mark far out, and the centre too.", "Densities of states are of both spins, and are converged to about 5%, except beside narrow peaks and in dips. Those at the Fermi level are averaged over about 0.1 eV, so beside a steep edge they take in its tail.", "The rest of the states lies in shells that aren't named, such as most elements' outer s, or in no orbital, as between the atoms. Most metals' empty p shells aren't projected on, so their neighbours' counts and shares take in part of that weight.", "The d shell of Ho is wide enough to take in part of the neighbours' states, so its weight in the filled states and at the Fermi level can be too high.", "These states are calculated without spin–orbit coupling, which would split Sn 5p.", "The remaining notes are on the crystal's structure and ground state.", "A real form can lie above another if it is made at high pressure or temperature. DFT can also misrank two forms, as r²SCAN puts rutile above anatase, and hcp Co above bcc.", "Ho is calculated as trivalent, with its 4f electrons held in the core, so their moment and levels are left out. Its PAW file is pslibrary's, regenerated with an added f projector that was set by agreement with VASP.", "The ground state's values with spin–orbit coupling are our DFT code's without it, plus the changes that VASP finds in r²SCAN, since our DFT code can't add it with our PAW files that hold 4f electrons in the core."], "structure": {"cell": {"a": 6.716}, "sites": [["Ho", "4a", 0, 0, 0], ["Pd", "8c", 0.25, 0.25, 0.25], ["Sn", "4b", 0.5, 0.5, 0.5]], "relaxed_in": "r²SCAN", "starting_structure": "a measured one from the Crystallography Open Database"}, "values": {"filled_shells": {"Ho 5d": {"electrons_per_atom": 2.1, "centre_eV": -2.98, "lower_mark_eV": -6.5, "upper_mark_eV": -0.4}, "Pd 4d": {"electrons_per_atom": 9.3, "centre_eV": -3.3, "lower_mark_eV": -4.5, "upper_mark_eV": -1.9}, "Sn 5s": {"electrons_per_atom": 1.3, "centre_eV": -7.96, "lower_mark_eV": -9.0, "upper_mark_eV": -2.5}, "Sn 5p": {"electrons_per_atom": 2.9, "centre_eV": -3.13, "lower_mark_eV": -5.3, "upper_mark_eV": -0.5}}, "states_at_the_fermi_level_per_eV_per_atom": 0.45, "mean_states_per_eV_per_atom_in_ranges_from_the_fermi_level": {"−1.5 to 0 eV": 0.55, "−0.3 to 0 eV": 0.45, "0 to 0.3 eV": 0.44, "0 to 1.5 eV": 0.3}, "shares_at_the_fermi_level_percent": {"Pd 4d": 31, "Sn 5p": 31, "Ho 5d": 29, "Sn 5s": 2, "the rest": 7}, "states_at_the_fermi_level_per_eV_per_atom_of_its_element": {"Ho 5d": 0.52, "Pd 4d": 0.28, "Sn 5s": 0.031, "Sn 5p": 0.55}}, "ground_state": {"method": "r²SCAN", "program": "our DFT code", "energy_above_hull_meV_per_atom": 9, "magnetic_order_without_4f_moments": "none"}, "notes_on_the_results": {"notes": ["Within 1.5 eV of the Fermi level the density of states, per eV and atom and averaged over about 0.1 eV, is highest (1.04) at −1.10 eV. It stays above half of that from −1.23 to −0.53 eV. Within 1.5 eV of the Fermi level it is lowest (0.15) at −1.45 eV.", "The remaining notes are on the crystal's structure and ground state.", "The crystal lies 9 meV per atom above another structure of this formula, one from Alexandria in space group P6_3/mmc."]}, "run_times": {"this_property": ["Our DFT code, r²SCAN single point with density of states (4 atoms, 9×9×9 k-mesh, 17×17×17 k-mesh for the density of states): 12 s on 4 vCPUs (Intel Xeon)."]}}